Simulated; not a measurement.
{"material": "monolayer GaS on Ru(11-20)", "family": "contacts to monolayer semiconductors", "design": {"channel": "GaS", "contact": "Ru", "face": "(11-20)"}, "system": "monolayer GaS on Ru(11-20)", "channel": "GaS", "contact": "Ru", "contact_structure": "hcp", "contact_face": "(11-20)", "method": "One unstrained sheet on a slab of the contact, relaxed in r²SCAN+rVV10 by our DFT code, with 0.1 eV of Gaussian smearing, from a structure that the learned potential PET-MAD had chosen and relaxed. The free sheet's HSE06 band edges, with spin–orbit shifts from r²SCAN in VASP, are placed by the electrostatic potential at the sheet's innermost atoms. The values are the cells' weighted mean.", "check_against_measurements": {"summary": "Against published spectra of 18 monolayers on clean conductors (such as those of Bruix et al.), hole barriers were 0.20 eV off (root mean square, and 0.64 at worst), and the change from one channel to another 0.13 eV off, while three monolayer transistors' electron barriers (Xing et al. and Liu et al.) were 0.16 to 0.63 eV under the calculated ones. The change from one contact to another is much less sure: in those spectra it was 0.23 eV off, no better than predicting no change (0.20), and in devices, mostly of thicker flakes that were calculated as one sheet, it was 0.34 eV off against 0.42, a gain that rests on one laboratory's series, with only 5 of 14 large calculated changes measured at half their size or more. One more measured contact gave no result, as its relaxation didn't settle. A later comparison, with one spectrum each of MoSSe, WSSe, PtTe₂, phosphorene, arsenene and PbI₂ (such as that of Sakano et al.), was worse: their hole barriers were 0.38 eV off (0.73 for phosphorene), and a change of channel 0.41 eV, against 0.73 for predicting none. Beyond those, only the dichalcogenides of Mo and W, PtSe₂, InSe and GaSe were compared. The other properties, the metallic compounds and most of the other contacts weren't.", "properties": {"electron barrier": {"bar": "missed, with an error of 0.23 eV in a change of contact in spectra, against 0.20 for predicting no change, though it met the bar in devices and, over all the spectra, for a change of channel", "least_change_taken_as_resolved": "0.45 eV"}, "hole barrier": {"bar": "missed, with an error of 0.23 eV in a change of contact in spectra, against 0.20 for predicting no change, though it met the bar in devices and, over all the spectra, for a change of channel", "least_change_taken_as_resolved": "0.45 eV"}}, "failed": {"a barrier's change between two contacts, against spectra": "an error in a change of 0.23 eV, against a bar of 0.40 and 0.20 for predicting no change, though it beat that against devices"}}, "limits": "This is an ideal, clean and static contact to an undoped sheet, unlike a metal that is evaporated straight onto one. The free sheet's edges are moved rigidly, which leaves out the contact's screening of the gap and the mixing of their states. Barriers read from transistors can be far lower. Only pure Fe, Co and Ni have spin, and no charge density wave is looked for, though a contact's free top layer can relax into one. The sheet can shift one thin slab's work function by up to about 0.3 eV.", "caution": "Some of these results are doubtful; see the notes after them.", "definitions": "The electron barrier is the sheet's conduction edge less the Fermi level, and the hole barrier the Fermi level less its valence edge. The spacing is between the two facing planes of atoms. The work of separation parts the two without letting either relax.", "free_sheet": {"structure": "GaSe type", "lattice_A": [3.576, 3.576], "ionisation_energy_eV": 6.808, "electron_affinity_eV": 3.534}, "values": {"electron_barrier_eV": 0.896, "hole_barrier_eV": 2.378, "work_function_of_slab_underside_eV": 4.453, "vacuum_level_change_on_adding_sheet_eV": -0.018, "rigid_work_of_separation_J_per_m2": 1.65, "spacing_between_outer_planes_A": 2.201}, "cells": [{"contact_thickness": "6 planes", "contact_strains": [0.0129, -0.0366], "area_A2": 77.52, "weight": 0.5, "values": {"electron_barrier_eV": 0.886, "hole_barrier_eV": 2.389, "work_function_of_slab_underside_eV": 4.5, "vacuum_level_change_on_adding_sheet_eV": -0.076, "rigid_work_of_separation_J_per_m2": 1.619, "spacing_between_outer_planes_A": 2.2}, "largest_force_eV_per_A": 0.033, "structure_from_learned_potential": {"cell_A": [[-1.788, 9.291, 0.0], [-7.152, -6.194, 0.0], [0.0, 0.0, 27.584]], "symbols": ["Ga", "Ga", "S", "S", "Ga", "Ga", "S", "S", "Ga", "Ga", "S", "S", "Ga", "Ga", "S", "S", "Ga", "Ga", "S", "S", "Ga", "Ga", "S", "S", "Ga", "Ga", "S", "S", "Ru", "Ru", "Ru", "Ru", "Ru", "Ru", "Ru", "Ru", "Ru", "Ru", "Ru", "Ru", "Ru", "Ru", "Ru", "Ru", "Ru", "Ru", "Ru", "Ru", "Ru", "Ru", "Ru", "Ru", "Ru", "Ru", "Ru", "Ru", "Ru", "Ru", "Ru", "Ru", "Ru", "Ru", "Ru", "Ru", "Ru", "Ru", "Ru", "Ru", "Ru", "Ru", "Ru", "Ru", "Ru", "Ru", "Ru", "Ru"], "positions_A": [[-6.852, 3.901, 19.462], [-6.841, 3.914, 16.992], [-6.867, 5.963, 20.54], [-6.788, 5.925, 15.769], [-8.638, 6.98, 19.411], [-8.606, 6.954, 16.899], [-8.641, 9.027, 20.553], [-8.608, 9.054, 15.897], [-5.062, 6.99, 19.486], [-5.079, 6.965, 17.018], [-5.06, 9.05, 20.584], [-5.101, 9.035, 15.935], [-6.85, 10.087, 19.515], [-6.862, 10.087, 17.061], [-6.858, 12.163, 20.562], [-6.935, 12.09, 15.833], [-1.474, 6.987, 19.484], [-1.451, 6.966, 17.029], [-1.492, 9.06, 20.543], [-1.517, 9.045, 15.954], [-3.295, 10.081, 19.469], [-3.313, 10.087, 17.006], [-3.278, 12.159, 20.507], [-3.257, 12.08, 15.728], [-5.082, 13.159, 19.423], [-5.085, 13.114, 16.917], [-5.059, 15.225, 20.527], [-5.029, 15.23, 15.936], [0.064, -0.016, 13.635], [-3.705, -3.158, 13.717], [-2.698, 3.098, 13.663], [-6.253, 0.011, 13.636], [-6.29, 2.63, 13.699], [-2.894, 5.696, 13.634], [-7.252, -3.609, 13.674], [-3.736, -0.519, 13.645], [-5.366, -4.658, 12.323], [-1.787, -1.534, 12.343], [-0.906, 4.643, 12.364], [-4.449, 1.561, 12.327], [-4.616, 4.14, 12.327], [-8.2, 1.018, 12.336], [-5.528, -2.078, 12.325], [-1.921, 1.031, 12.363], [-3.576, -3.097, 10.983], [0.0, 0.0, 10.983], [-6.258, 0.0, 10.983], [-2.682, 3.097, 10.983], [-2.831, 5.678, 10.983], [-6.407, 2.581, 10.983], [-3.725, -0.516, 10.983], [-7.301, -3.613, 10.983], [-1.788, -1.548, 9.626], [-5.364, -4.645, 9.626], [-4.47, 1.548, 9.626], [-0.894, 4.645, 9.626], [-8.195, 1.032, 9.626], [-4.619, 4.129, 9.626], [-1.937, 1.032, 9.626], [-5.513, -2.065, 9.626], [0.0, 0.0, 8.259], [-3.576, -3.097, 8.259], [-2.682, 3.097, 8.259], [-6.258, 0.0, 8.259], [-6.407, 2.581, 8.259], [-2.831, 5.678, 8.259], [-7.301, -3.613, 8.259], [-3.725, -0.516, 8.259], [-5.364, -4.645, 7.0], [-1.788, -1.548, 7.0], [-0.894, 4.645, 7.0], [-4.47, 1.548, 7.0], [-4.619, 4.129, 7.0], [-8.195, 1.032, 7.0], [-5.513, -2.065, 7.0], [-1.937, 1.032, 7.0]]}, "structure_after_dft": {"cell_A": [[-1.788, 9.291, 0.0], [-7.152, -6.194, 0.0], [0.0, 0.0, 27.584]], "symbols": ["Ga", "Ga", "S", "S", "Ga", "Ga", "S", "S", "Ga", "Ga", "S", "S", "Ga", "Ga", "S", "S", "Ga", "Ga", "S", "S", "Ga", "Ga", "S", "S", "Ga", "Ga", "S", "S", "Ru", "Ru", "Ru", "Ru", "Ru", "Ru", "Ru", "Ru", "Ru", "Ru", "Ru", "Ru", "Ru", "Ru", "Ru", "Ru", "Ru", "Ru", "Ru", "Ru", "Ru", "Ru", "Ru", "Ru", "Ru", "Ru", "Ru", "Ru", "Ru", "Ru", "Ru", "Ru", "Ru", "Ru", "Ru", "Ru", "Ru", "Ru", "Ru", "Ru", "Ru", "Ru", "Ru", "Ru", "Ru", "Ru", "Ru", "Ru"], "positions_A": [[-6.843, 3.924, 19.492], [-6.869, 3.914, 17.059], [-6.847, 5.989, 20.553], [-6.738, 5.956, 15.882], [-8.62, 7.003, 19.422], [-8.639, 6.961, 16.944], [-8.628, 9.05, 20.555], [-8.596, 9.069, 15.926], [-5.024, 7.012, 19.527], [-5.024, 6.988, 17.091], [-5.034, 9.08, 20.593], [-5.109, 9.031, 15.946], [-6.83, 10.102, 19.532], [-6.86, 10.089, 17.108], [-6.844, 12.179, 20.568], [-6.979, 12.09, 15.891], [-1.461, 7.004, 19.48], [-1.462, 6.992, 17.039], [-1.493, 9.08, 20.531], [-1.523, 9.073, 15.93], [-3.285, 10.119, 19.453], [-3.318, 10.133, 17.006], [-3.264, 12.182, 20.508], [-3.254, 12.087, 15.684], [-5.073, 13.195, 19.434], [-5.064, 13.111, 16.955], [-5.028, 15.246, 20.559], [-5.012, 15.22, 15.917], [0.001, -0.088, 13.657], [-3.818, -3.244, 13.745], [-2.739, 3.04, 13.665], [-6.338, -0.039, 13.666], [-6.186, 2.71, 13.73], [-2.858, 5.761, 13.657], [-7.206, -3.566, 13.663], [-3.663, -0.471, 13.672], [-5.367, -4.661, 12.288], [-1.795, -1.541, 12.302], [-0.906, 4.648, 12.338], [-4.452, 1.555, 12.313], [-4.611, 4.143, 12.293], [-8.198, 1.024, 12.299], [-5.532, -2.068, 12.31], [-1.925, 1.026, 12.329], [-3.576, -3.097, 10.973], [0.0, 0.0, 10.973], [-6.258, 0.0, 10.973], [-2.682, 3.097, 10.973], [-2.831, 5.678, 10.973], [-6.407, 2.581, 10.973], [-3.725, -0.516, 10.973], [-7.301, -3.613, 10.973], [-1.788, -1.548, 9.603], [-5.364, -4.645, 9.603], [-4.47, 1.548, 9.603], [-0.894, 4.645, 9.603], [-8.195, 1.032, 9.603], [-4.619, 4.129, 9.603], [-1.937, 1.032, 9.603], [-5.513, -2.065, 9.603], [0.0, 0.0, 8.24], [-3.576, -3.097, 8.24], [-2.682, 3.097, 8.24], [-6.258, 0.0, 8.24], [-6.407, 2.581, 8.24], [-2.831, 5.678, 8.24], [-7.301, -3.613, 8.24], [-3.725, -0.516, 8.24], [-5.364, -4.645, 6.949], [-1.788, -1.548, 6.949], [-0.894, 4.645, 6.949], [-4.47, 1.548, 6.949], [-4.619, 4.129, 6.949], [-8.195, 1.032, 6.949], [-5.513, -2.065, 6.949], [-1.937, 1.032, 6.949]]}}, {"contact_thickness": "7 planes", "contact_strains": [0.0129, -0.0366], "area_A2": 77.52, "weight": 0.5, "values": {"electron_barrier_eV": 0.907, "hole_barrier_eV": 2.368, "work_function_of_slab_underside_eV": 4.405, "vacuum_level_change_on_adding_sheet_eV": 0.041, "rigid_work_of_separation_J_per_m2": 1.681, "spacing_between_outer_planes_A": 2.202}, "largest_force_eV_per_A": 0.032, "structure_from_learned_potential": {"cell_A": [[-1.788, 9.291, 0.0], [-7.152, -6.194, 0.0], [0.0, 0.0, 28.949]], "symbols": ["Ga", "Ga", "S", "S", "Ga", "Ga", "S", "S", "Ga", "Ga", "S", "S", "Ga", "Ga", "S", "S", "Ga", "Ga", "S", "S", "Ga", "Ga", "S", "S", "Ga", "Ga", "S", "S", "Ru", "Ru", "Ru", "Ru", "Ru", "Ru", "Ru", "Ru", "Ru", "Ru", "Ru", "Ru", "Ru", "Ru", "Ru", "Ru", "Ru", "Ru", "Ru", "Ru", "Ru", "Ru", "Ru", "Ru", "Ru", "Ru", "Ru", "Ru", "Ru", "Ru", "Ru", "Ru", "Ru", "Ru", "Ru", "Ru", "Ru", "Ru", "Ru", "Ru", "Ru", "Ru", "Ru", "Ru", "Ru", "Ru", "Ru", "Ru", "Ru", "Ru", "Ru", "Ru", "Ru", "Ru", "Ru", "Ru"], "positions_A": [[-6.852, 3.9, 20.828], [-6.843, 3.911, 18.357], [-6.865, 5.964, 21.901], [-6.785, 5.923, 17.138], [-8.637, 6.98, 20.773], [-8.606, 6.957, 18.261], [-8.64, 9.027, 21.916], [-8.603, 9.055, 17.256], [-5.059, 6.99, 20.848], [-5.074, 6.965, 18.38], [-5.058, 9.049, 21.949], [-5.1, 9.034, 17.293], [-6.848, 10.086, 20.879], [-6.859, 10.084, 18.426], [-6.856, 12.163, 21.924], [-6.935, 12.088, 17.201], [-1.472, 6.987, 20.845], [-1.448, 6.967, 18.389], [-1.491, 9.06, 21.908], [-1.516, 9.044, 17.312], [-3.293, 10.08, 20.83], [-3.312, 10.085, 18.366], [-3.277, 12.159, 21.868], [-3.254, 12.078, 17.088], [-5.08, 13.159, 20.783], [-5.083, 13.115, 18.277], [-5.057, 15.224, 21.889], [-5.024, 15.23, 17.295], [0.066, -0.021, 14.996], [-3.721, -3.17, 15.089], [-2.697, 3.096, 15.029], [-6.262, 0.01, 14.999], [-6.274, 2.642, 15.07], [-2.898, 5.702, 14.995], [-7.251, -3.607, 15.04], [-3.729, -0.518, 15.007], [-5.367, -4.66, 13.683], [-1.787, -1.532, 13.702], [-0.907, 4.641, 13.726], [-4.45, 1.559, 13.69], [-4.613, 4.143, 13.687], [-8.198, 1.017, 13.697], [-5.526, -2.076, 13.688], [-1.919, 1.033, 13.724], [-3.576, -3.097, 12.347], [0.0, 0.0, 12.347], [-6.258, 0.0, 12.347], [-2.682, 3.097, 12.347], [-2.831, 5.678, 12.347], [-6.407, 2.581, 12.347], [-3.725, -0.516, 12.347], [-7.301, -3.613, 12.347], [-1.788, -1.548, 10.992], [-5.364, -4.645, 10.992], [-4.47, 1.548, 10.992], [-0.894, 4.645, 10.992], [-8.195, 1.032, 10.992], [-4.619, 4.129, 10.992], [-1.937, 1.032, 10.992], [-5.513, -2.065, 10.992], [0.0, 0.0, 9.611], [-3.576, -3.097, 9.611], [-2.682, 3.097, 9.611], [-6.258, 0.0, 9.611], [-6.407, 2.581, 9.611], [-2.831, 5.678, 9.611], [-7.301, -3.613, 9.611], [-3.725, -0.516, 9.611], [-5.364, -4.645, 8.266], [-1.788, -1.548, 8.266], [-0.894, 4.645, 8.266], [-4.47, 1.548, 8.266], [-4.619, 4.129, 8.266], [-8.195, 1.032, 8.266], [-5.513, -2.065, 8.266], [-1.937, 1.032, 8.266], [-3.576, -3.097, 7.0], [0.0, 0.0, 7.0], [-6.258, 0.0, 7.0], [-2.682, 3.097, 7.0], [-2.831, 5.678, 7.0], [-6.407, 2.581, 7.0], [-3.725, -0.516, 7.0], [-7.301, -3.613, 7.0]]}, "structure_after_dft": {"cell_A": [[-1.788, 9.291, 0.0], [-7.152, -6.194, 0.0], [0.0, 0.0, 28.949]], "symbols": ["Ga", "Ga", "S", "S", "Ga", "Ga", "S", "S", "Ga", "Ga", "S", "S", "Ga", "Ga", "S", "S", "Ga", "Ga", "S", "S", "Ga", "Ga", "S", "S", "Ga", "Ga", "S", "S", "Ru", "Ru", "Ru", "Ru", "Ru", "Ru", "Ru", "Ru", "Ru", "Ru", "Ru", "Ru", "Ru", "Ru", "Ru", "Ru", "Ru", "Ru", "Ru", "Ru", "Ru", "Ru", "Ru", "Ru", "Ru", "Ru", "Ru", "Ru", "Ru", "Ru", "Ru", "Ru", "Ru", "Ru", "Ru", "Ru", "Ru", "Ru", "Ru", "Ru", "Ru", "Ru", "Ru", "Ru", "Ru", "Ru", "Ru", "Ru", "Ru", "Ru", "Ru", "Ru", "Ru", "Ru", "Ru", "Ru"], "positions_A": [[-6.821, 3.958, 20.858], [-6.839, 3.931, 18.426], [-6.82, 6.023, 21.92], [-6.687, 5.972, 17.26], [-8.596, 7.042, 20.794], [-8.608, 6.958, 18.315], [-8.601, 9.088, 21.933], [-8.571, 9.074, 17.299], [-4.992, 7.05, 20.906], [-4.986, 7.011, 18.472], [-5.008, 9.119, 21.967], [-5.081, 9.046, 17.309], [-6.806, 10.133, 20.9], [-6.832, 10.1, 18.475], [-6.822, 12.212, 21.933], [-6.951, 12.103, 17.259], [-1.435, 7.036, 20.857], [-1.432, 7.003, 18.413], [-1.47, 9.115, 21.899], [-1.496, 9.084, 17.3], [-3.262, 10.152, 20.819], [-3.294, 10.156, 18.37], [-3.241, 12.215, 21.874], [-3.229, 12.103, 17.042], [-5.05, 13.233, 20.806], [-5.034, 13.124, 18.328], [-5.0, 15.28, 21.94], [-4.984, 15.236, 17.291], [-0.006, -0.099, 15.028], [-3.845, -3.261, 15.115], [-2.748, 3.026, 15.03], [-6.356, -0.044, 15.032], [-6.161, 2.726, 15.103], [-2.83, 5.775, 15.03], [-7.208, -3.56, 15.018], [-3.657, -0.467, 15.039], [-5.373, -4.67, 13.642], [-1.806, -1.554, 13.662], [-0.916, 4.642, 13.686], [-4.462, 1.547, 13.671], [-4.601, 4.151, 13.652], [-8.187, 1.037, 13.656], [-5.524, -2.062, 13.672], [-1.915, 1.031, 13.686], [-3.576, -3.097, 12.324], [0.0, 0.0, 12.324], [-6.258, 0.0, 12.324], [-2.682, 3.097, 12.324], [-2.831, 5.678, 12.324], [-6.407, 2.581, 12.324], [-3.725, -0.516, 12.324], [-7.301, -3.613, 12.324], [-1.788, -1.548, 10.976], [-5.364, -4.645, 10.976], [-4.47, 1.548, 10.976], [-0.894, 4.645, 10.976], [-8.195, 1.032, 10.976], [-4.619, 4.129, 10.976], [-1.937, 1.032, 10.976], [-5.513, -2.065, 10.976], [0.0, 0.0, 9.588], [-3.576, -3.097, 9.588], [-2.682, 3.097, 9.588], [-6.258, 0.0, 9.588], [-6.407, 2.581, 9.588], [-2.831, 5.678, 9.588], [-7.301, -3.613, 9.588], [-3.725, -0.516, 9.588], [-5.364, -4.645, 8.244], [-1.788, -1.548, 8.244], [-0.894, 4.645, 8.244], [-4.47, 1.548, 8.244], [-4.619, 4.129, 8.244], [-8.195, 1.032, 8.244], [-5.513, -2.065, 8.244], [-1.937, 1.032, 8.244], [-3.576, -3.097, 6.952], [0.0, 0.0, 6.952], [-6.258, 0.0, 6.952], [-2.682, 3.097, 6.952], [-2.831, 5.678, 6.952], [-6.407, 2.581, 6.952], [-3.725, -0.516, 6.952], [-7.301, -3.613, 6.952]]}}], "notes_on_the_results": {"notes": ["the sheet is chemically bound, by over 1 J/m², so mixed states may lie in its gap, and the barriers only say where the free sheet's edges would lie"]}, "run_times": ["starting structure from the learned potential PET-MAD, 2 runs (76 to 84 atoms): 76 to 91 s each on 16 vCPUs (AMD EPYC).", "r²SCAN+rVV10 relaxation in our DFT code, 2 runs (76 to 84 atoms): 443 to 866 s each on 16 vCPUs (Intel Xeon).", "r²SCAN+rVV10 single point in our DFT code, 2 runs (76 to 84 atoms): 181 to 310 s each on 60 vCPUs (AMD EPYC, Intel Xeon).", "r²SCAN+rVV10 single points on the whole and its two parts in our DFT code, 2 runs (76 to 84 atoms): 211 to 334 s each on 16 vCPUs (AMD EPYC, Intel Xeon)."]}